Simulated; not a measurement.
{"formula": "La6NiGa2", "space_group": "P-62m", "property": "Bader charges", "method": {"name": "r²SCAN, with Bader's analysis of the density", "program": "our DFT code", "known_error": "In our tests on over 100 crystals, our DFT code's and VASP's mean charges of an element differed by 0.01 e in the median, and by about 0.3 e at most, in perchlorates, where our DFT code's match a calculation with all the electrons."}, "notes": ["Sites are numbered by element in the order of the structure's list, and are given only where an element's atoms differ by 0.05 e or more.", "A Bader charge is not an oxidation state: in a salt it's usually smaller, and in an alloy it also counts how the atoms share the space.", "Our own script averages the atoms' charges, and gives any maximum of the density on a bond between two like atoms of a non-metal or metalloid to those atoms.", "Electrons between the atoms, as in an electride, count as an atom's unless the density has a maximum there."], "structure": {"cell": {"a": 8.653, "c": 3.986}, "sites": [["La", "3f", 0.4148, 0, 0], ["La", "3g", 0.7628, 0, 0.5], ["Ni", "1a", 0, 0, 0], ["Ga", "2d", "1/3", "2/3", 0.5]], "relaxed_in": "r²SCAN", "starting_structure": "a calculated one from the Alexandria database"}, "values": {"mean_charges_e": {"La": 0.78, "Ni": -1.61, "Ga": -1.54}, "charges_of_unlike_sites_e": {"La1": 0.88, "La2": 0.68}, "mean_basin_volumes_Å3": {"La": 28.3, "Ni": 24.0, "Ga": 32.4}}, "ground_state": {"method": "r²SCAN", "program": "our DFT code", "energy_above_hull_meV_per_atom": 42, "magnetic_order": "none"}, "run_times": {"this_property": ["Our DFT code, r²SCAN single point with Bader charges (9 atoms, 468 k-points): 42 s on 4 vCPUs (AMD EPYC)."]}}